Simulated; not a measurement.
{"material": "amorphous N₃₈H₃₀B₁₇Si₁₅ at 1.950 g/cm³", "nominal_atomic_percent": {"B": 17.0, "H": 30.0, "N": 38.0, "Si": 15.0}, "how_its_cells_were_made": "Learned potentials (NEPs) cooled 6 melts of about 127 atoms (starting temperature 3800 to 4000 K) at 8.2 to 35 K/ps, at the stated density. Of several coolings of each, the amorphous one of lowest energy was annealed by the learned potential PET-MAD. The amorphous ones were 6 from the NEP fitted to PBEsol. VASP, in r²SCAN+rVV10 without spin, then relaxed each glass's atoms at 0 K. Springs hindered gas molecules from forming while it was hot. The density is an input. So fast a quench leaves far more dangling bonds than a real film has, and the composition may really crystallise or unmix.", "cells": 6, "density": {"method": "It's an input.", "g_per_cm3": 1.95}, "pressure": {"method": "The static pressure at that density, in r²SCAN+rVV10 by our DFT code.", "known_error": "It was within 1.5 GPa of VASP's in 19 films. It depends on the quench, and isn't a prediction of a deposited film's stress.", "gpa": -0.3}, "thermal_conductivity": {"method": "Calculated by the harmonic theory of Allen and Feldman, in r²SCAN+rVV10 without spin, by our plane-wave PAW DFT code. That relaxed each cell's atoms again at its volume, to 0.003 eV/Å, and found its force constants by perturbation theory, at 500 eV and the k-point (¼, ¼, ¼). They were interpolated to 4×4×4 wavevectors, with the long-ranged forces of the Born charges. A mode's diffusivity sums its couplings to the others by the heat flux, and we gave that sum's delta function a Gaussian's standard deviation of 1.9 to 2 meV, which is four spacings of the lower half of the modes. The modes have Bose–Einstein statistics, and the structure is frozen at every temperature. Anharmonicity, the long free paths of sound waves, any electrons' heat and a film's interfaces are left out.", "known_error": "It failed its check, and can read far too low. For 17 films of silicon nitride, silicon and carbon at room temperature, it gave a median 0.7 of the measured value, and 0.4 to 1.0 for eight in ten. It told them apart no better than one constant does. Hydrogenated silicon came out at a third of the measured value, and a bulk diamond-like carbon at under a tenth. Three carbon films read 0.8 to 1.5 at room temperature, and 0.4 to 0.9 at 100 K.", "numerical_tests": "In tests on ten networks' cells, more k-points moved the value at 300 K by 1% or less, and the Born charges' forces by up to 3%. Twice the atoms raised silicon's by 11%. VASP's force constants, with our own sum, agreed within about 1% in one cell.", "at_300_k_w_per_m_k": 0.756, "its_standard_error_over_the_cells": 0.01, "by_cell_at_300_k_w_per_m_k": {"1": 0.78, "2": 0.744, "3": 0.801, "4": 0.766, "5": 0.75, "6": 0.697}, "thermal_diffusivity_at_300_k_mm2_per_s": 0.419, "by_temperature_w_per_m_k": {"100 K": 0.313, "150 K": 0.466, "200 K": 0.586, "250 K": 0.681, "300 K": 0.756, "400 K": 0.865, "500 K": 0.936, "600 K": 0.985}}, "minimum_thermal_conductivity": {"method": "Cahill and Pohl's formula, for comparison, with the speeds of sound from Voigt's averages of VASP's r²SCAN+rVV10 elastic constants. For those a learned potential proposed how the ions follow a strain.", "known_error": "For 17 films, the value at 300 K was a median 0.75 of the measured one, and 0.55 to 1.5 for eight in ten. It told them apart no better than one constant does.", "longitudinal_and_transverse_speeds_km_per_s": [7.24, 4.15], "at_300_k_w_per_m_k": 1.4, "at_high_temperature_w_per_m_k": 1.9}, "thermodynamics": {"method": "Our harmonic sums over the same r²SCAN+rVV10 modes of our DFT code, at constant volume.", "known_error": "They weren't checked against measurements. They leave out anharmonicity, expansion, the glass transition and the configurational entropy.", "heat_capacity_j_per_g_k": {"100 K": 0.254, "150 K": 0.433, "200 K": 0.609, "250 K": 0.775, "300 K": 0.926, "400 K": 1.18, "500 K": 1.36, "600 K": 1.5}, "vibrational_entropy_at_300_k_j_per_k_and_mole_of_atoms": 8.66, "zero_point_energy_mev_per_atom": 173.0}, "vibrations": {"method": "Our sums over the same harmonic r²SCAN+rVV10 modes and Allen–Feldman diffusivities of our DFT code, with the cells pooled. A participation ratio is 1 where all atoms share a mode's energy equally.", "known_error": "They weren't checked against measurements. In four cells of various glasses, VASP's wavenumbers agreed within about 5 cm⁻¹ (root mean square). So small a cell describes the lowest band poorly, and overstates a localised mode's participation ratio.", "columns": ["per cent of the modes", "their mean diffusivity in mm²/s", "per cent of the conductivity at 300 K", "their mean participation ratio at Γ", "per cent of the infrared intensity at Γ, by the Born charges of every cell"], "by_wavenumber_per_cm": {"0 to 200": [9.4, 0.707, 35.3, 0.29, 0.2], "200 to 400": [15.5, 0.489, 35.4, 0.36, 1.7], "400 to 600": [13.7, 0.343, 16.7, 0.31, 5.7], "600 to 800": [15.1, 0.221, 7.9, 0.25, 10.6], "800 to 1000": [14.8, 0.15, 3.2, 0.19, 22.2], "1000 to 1200": [10.4, 0.097, 0.8, 0.12, 17.4], "1200 to 1400": [8.4, 0.172, 0.6, 0.12, 25.2], "1400 to 1600": [2.5, 0.145, 0.1, 0.08, 7.1], "1600 to 1800": [0.2, 0.001, 0.0, 0.02, 0.2], "2000 to 2200": [0.6, 0.002, 0.0, 0.01, 0.9], "2200 to 2400": [2.3, 0.002, 0.0, 0.01, 1.7], "2400 to 2600": [0.7, 0.002, 0.0, 0.01, 1.0], "2600 to 2800": [0.4, 0.004, 0.0, 0.01, 0.3], "2800 to 3000": [0.1, 0.013, 0.0, 0.01, 0.8], "3000 to 3200": [0.1, 0.011, 0.0, 0.01, 0.6], "3200 to 3400": [0.7, 0.001, 0.0, 0.01, 1.2], "3400 to 3600": [4.9, 0.001, 0.0, 0.01, 3.0], "3600 to 3800": [0.3, 0.0, 0.0, 0.01, 0.1]}}, "dielectric_response": {"method": "Perturbation theory in r²SCAN+rVV10 by our DFT code, on a shifted 2×2×2 mesh, with the ions' part from the harmonic modes at Γ. One soft mode can dominate that part in a cell, so these are medians over every cell.", "known_error": "These weren't checked against measurements, and defect levels in a quenched cell's gap can inflate them. In 16 cells the electronic constant was a median 7% above that of a method in VASP, and the static one 11%.", "electronic_dielectric_constant": 3.27, "static_dielectric_constant": 5.28, "mean_born_charges_e": {"B": 1.87, "H": 0.03, "N": -1.97, "Si": 2.81}}, "run_times": ["r²SCAN+rVV10 relaxation, perturbation theory with a field and Allen–Feldman sums in our DFT code, 6 runs (125 to 127 atoms): 506 to 917 s each on 16 vCPUs (AMD EPYC)."]}